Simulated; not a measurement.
{"formula": "Eu", "space_group": "Cmme", "property": "the elastic constants, and the bulk, shear and Young's moduli, in a hybrid", "method": {"name": "small strains in a hybrid, starting from the crystal as relaxed in B3LYP", "program": "dft", "run_in": "B3LYP", "by_quantity": ["elastic constant C₁₁, elastic constant C₁₂, elastic constant C₁₃, elastic constant C₃₃, elastic constant C₄₄, elastic constant C₆₆: B3LYP; in the listed cell's axes, as a mean over any domains of the calculated Cmme structure"], "in_general": "The crystal is strained slightly along each independent direction, in the hybrid that relaxed it and its own magnetic order. Each cell's atoms are relaxed on a coarse k-mesh, and r²SCAN's change of stress on a fine one corrects for that, except in a magnetic or correlated insulator, or where a strain nearly closes r²SCAN's gap. The moduli are Hill's means at 0 K. The DFT code relaxes the crystal and each strained cell's atoms, and gives the stresses. Our own scripts combine them and fit the constants."}, "caution": "Some of these results are doubtful; see the notes after them.", "values": {"bulk_modulus_in_GPa": 12, "shear_modulus_in_GPa": 8, "Young's_modulus_in_GPa": 20}, "structure": {"cell": {"a": 4.809, "b": 6.498, "c": 6.421}, "sites": [["Eu", "4g", 0, 0.25, 0.2434]], "relaxed_in": "B3LYP", "starting_structure": "a measured one from the Crystallography Open Database"}, "notes_on_the_results": {"notes": ["The DFT code strained the relaxed crystal in B3LYP. Its largest moment is 7.19 μB. Its stresses are corrected for a coarse k-mesh by runs of r²SCAN. r²SCAN has next to no gap there, so that correction is rough. With unscreened exchange a metal's shear constants may be further off.", "Elastic constants in GPa (atoms relaxed under strains of about 2%, x along a and y in the plane of a and b): C₁₁ = 14.4, C₁₂ = 9.7, C₁₃ = 11.1, C₂₂ = 27.3, C₂₃ = 0.5, C₃₃ = 24.1, C₄₄ = 4.4, C₅₅ = 15.6, C₆₆ = 17.8.", "A polycrystal, by Hill's mean: bulk modulus 12.0 GPa, shear modulus 8.1 GPa, Young's modulus 19.8 GPa, Poisson's ratio 0.23. The crystal is so anisotropic that the mean is only a rough guide, since Reuss's and Voigt's bounds put the shear modulus between 5.6 and 10.5 GPa.", "With 243 k-points on the coarse mesh in place of 128, the bulk and shear moduli are 12.0 and 7.9 GPa, and single strains' stiffnesses move by up to 11%.", "Held at the hybrid's lattice and not its own, and with its atoms relaxed, r²SCAN gives a bulk modulus of 8.5 GPa and a shear modulus of 7.9 GPa."], "on_the_method": {"caveats": ["The DFT code strained the relaxed crystal in B3LYP. Its largest moment is 7.19 μB. Its stresses are corrected for a coarse k-mesh by runs of r²SCAN.", "r²SCAN has next to no gap there, so that correction is rough. With unscreened exchange a metal's shear constants may be further off.", "With 243 k-points on the coarse mesh in place of 128, the bulk and shear moduli are 12.0 and 7.9 GPa, and single strains' stiffnesses move by up to 11%."]}}, "run_times": {"this_calculation": ["r²SCAN relaxation in a fixed cell for the elastic constants, 7 runs (4 atoms, 1,944 k-points, spin-polarised): from 2.2 min (3 steps) to 11 min (5 steps) on 16 vCPUs, summing to 44 min.", "B3LYP relaxation in a fixed cell for the elastic constants, 7 runs (4 atoms, 128 k-points, spin-polarised): from 3.9 min (2 steps) to 19 min (4 steps) on 16 vCPUs, summing to 87 min.", "r²SCAN single point for the elastic constants, 13 runs (4 atoms, spin-polarised): from 31 s (128 k-points) to 74 s (243 k-points) on 4 vCPUs, summing to 9.1 min.", "r²SCAN single point for the elastic constants, 7 runs (4 atoms, 1,944 k-points, spin-polarised): 43 s to 3.4 min each on 16 vCPUs, summing to 9.4 min.", "B3LYP single point for the elastic constants, 6 runs (4 atoms, 243 k-points, spin-polarised): 2.7 to 8.2 min each on 32 vCPUs, summing to 33 min.", "Together these used 56 vCPU-hours."]}}